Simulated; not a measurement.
{"material": "amorphous ZrO₂", "defect": "Ge in place of Zr", "method": "These results are calculated by density functional theory, in the hybrid HSE06 unless a key names another functional. The film is modelled by 6 periodic cells, with no surface, which were chosen from 12 for a low energy and a wide gap. First the learned potential PET-MAD-S 1.6 quenched them from the melt at about 70 K/ps, with springs to keep hot anions from pairing. r²SCAN then aged each by keeping whichever of over 100 local disturbances lowered it, and r²SCAN+rVV10 relaxed it to zero stress. Plain r²SCAN then relaxed its atoms once more. Each site is a random Zr atom of a cell. The film only relaxes about the defect, and isn't melted or annealed with it, so an impurity that was there during growth may be bonded otherwise. Our plane-wave PAW DFT code relaxed each charge at fixed volume and spin, first in r²SCAN (500 eV) from distorted starts and from the neighbouring charges' structures, and then in HSE06 (450 eV) from the best of those, at Γ. Spin–orbit coupling and zero-point motion are left out. Charged cells have Kumagai and Oba's correction, and vertical levels that of Gake et al., both in our own code, with the film's dielectric constants from perturbation theory in r²SCAN, at Γ in one to three of its cells.", "known_error": "In our tests, mostly on vacancies, H and main-group guests in oxides and nitrides, a site's thermodynamic level in HSE06 moved by 0.05 eV in VASP at the same structures (root mean square), by 0.2 in a cell four times as large, and by 0.2 with 60% more starts, which moved a mean of six sites by 0.1. Most hardly moved, and a few by 1 eV or more. Those starts moved HSE06's vertical levels by 0.4 eV, and formation energies in both HSE06 and r²SCAN by 0.2, apart from two sites in Si₃N₄. Where we compared them, HSE06's gaps of such cells lay from about 1.5 eV under measured ones (SiO₂ and AlN) to about 1 over (Nb₂O₅), so whether a level near an edge is in a real film's gap isn't settled.", "check_against_measurements": "In HSE06, eleven vertical levels in amorphous oxides were 0.9 eV from measured absorption, photoemission and detrapping energies (root mean square), which misses our bar of 0.6, though an absorption also has the attraction that these leave out. The error in a change was 1.2 eV, against 2.1 for predicting none. HSE06's thermodynamic levels in two silicate glasses failed against redox potentials in melts: under 80% of pairs were in order, and changes were worse than predicting none. A melt compensates each charge and these cells don't, and the errors follow the defect's charge, by about 1 eV for each unit.", "definitions": "A level is the Fermi level at which two relaxed charges are equal in energy, whatever barrier lies between them. A vertical level keeps the atoms of its first charge, and has no attraction between electron and hole. Each method's edges are its own highest filled and lowest empty levels of the same cell with nothing added. They can be tail states, and they and the film's own traps can lie on the miscoordinated atoms that a fast quench leaves. U is the level at which a charge gains an electron less that at which it loses one. It is given only at sites where every carrier is on or beside the defect, and the spin on the Ge changes in both steps with no bond between anions made or broken, so its mean needn't be the difference of the mean levels. A carrier counts as spread if under about half of it lies in a sphere of 15 atoms' volume. So small a cell can't hold a shallow, hydrogen-like state. A state with no unpaired electron is spin-restricted. Each method has its own state of each charge, which is the lowest that it found, except that one with a spread carrier has to be 0.7 eV lower to count, and one with a carrier trapped elsewhere 0.5 eV. Charges that weren't tried can be lower, as the film itself can trap further carriers. A bond is any contact within 0.45 Å of the covalent radii's sum that no third atom bridges at over 80°. Formation energies have the Fermi level at the method's own valence edge, and exchange atoms with Ge and ω-Zr. They leave out what the glass itself gained, where undoing the defect shows a gain. If the Ge held all the change, its formal valence would be the charge plus 4. An atom's spin or share is that in its Voronoi cell.", "charges_tried": ["+1", "0", "−1", "−2"], "site": "1 of 6", "place_angstrom": [7.16, 0.15, 9.12], "bonds_of_the_Zr_that_was_there_in_r2scan": "O at 2.07, O at 2.09, O at 2.14, O at 2.15, O at 2.18, O at 2.20, O at 2.42 Å", "the_host_cells_atoms_by_number_of_bonds_in_r2scan": {"O": {"2": 1, "3": 48, "4": 23}, "Zr": {"5": 1, "6": 12, "7": 23}}, "structure_before_relaxing_made_from_the_r2scan_host": {"lattice_angstrom": [[10.781, -0.243, 0.271], [-0.239, 11.402, 0.036], [0.272, 0.034, 10.858]], "positions_angstrom": {"O1": [11.08, 0.84, 10.55], "O2": [0.97, 1.37, 7.25], "O3": [10.12, 6.13, 8.56], "O4": [5.57, 4.63, 1.1], "O5": [1.54, 9.35, 1.35], "O6": [9.0, 8.12, 9.72], "O7": [5.75, 11.24, 7.45], "O8": [2.54, 5.81, 5.42], "O9": [9.94, 6.13, 0.72], "O10": [10.01, 3.56, 1.99], "O11": [0.52, 10.02, 9.43], "O12": [8.1, 4.27, 5.64], "O13": [11.04, 8.69, 3.85], "O14": [5.45, 4.95, 3.89], "O15": [10.36, 9.97, 7.36], "O16": [4.99, 7.62, 0.93], "O17": [-0.52, 7.84, 6.15], "O18": [5.62, 1.86, 1.36], "O19": [8.41, 4.07, 10.84], "O20": [6.07, 11.73, 3.92], "O21": [2.15, 5.17, 8.2], "O22": [10.06, 2.67, 4.63], "O23": [7.68, 6.67, 6.72], "O24": [0.89, 3.88, 10.21], "O25": [4.41, 1.62, 6.08], "O26": [2.54, 5.73, 0.32], "O27": [3.29, 10.88, 4.7], "O28": [9.12, -0.2, 4.6], "O29": [1.23, 0.35, 2.14], "O30": [2.76, -0.11, 10.47], "O31": [3.28, 3.02, 0.6], "O32": [5.83, 7.79, 3.59], "O33": [5.27, 1.02, 9.83], "O34": [-0.43, 5.56, 4.37], "O35": [0.93, 6.89, 2.11], "O36": [8.14, 5.87, 2.97], "O37": [4.39, 6.22, 8.71], "O38": [1.71, 8.08, 8.19], "O39": [9.53, 9.22, 1.45], "O40": [6.79, 6.54, 9.44], "O41": [3.18, 8.34, 5.77], "O42": [7.19, 1.91, 5.92], "O43": [7.02, 2.24, 8.62], "O44": [8.09, 4.61, 8.17], "O45": [1.83, 4.36, 2.76], "O46": [7.95, 9.43, 6.35], "O47": [5.34, 3.95, 9.29], "O48": [3.11, 2.7, 8.68], "O49": [8.62, 0.52, 7.54], "O50": [9.14, 12.41, 2.06], "O51": [3.34, 8.42, 10.37], "O52": [5.46, 3.86, 6.73], "O53": [7.6, 7.27, 0.99], "O54": [1.35, 13.51, 4.16], "O55": [4.26, 8.84, 8.1], "O56": [7.71, 1.47, 0.09], "O57": [8.6, 8.17, 4.15], "O58": [2.2, 3.26, 6.22], "O59": [4.01, -0.4, 2.04], "O60": [6.9, -1.09, 1.78], "O61": [2.76, 11.06, 7.49], "O62": [4.19, 2.66, 3.62], "O63": [8.66, 10.75, 9.94], "O64": [9.89, 2.33, 8.91], "O65": [3.8, 6.16, 2.57], "O66": [6.35, 9.64, 9.93], "O67": [5.17, 6.74, 6.21], "O68": [7.3, 2.79, 3.3], "O69": [0.91, -0.24, 4.74], "O70": [3.38, 8.62, 3.16], "O71": [10.54, 3.9, 6.92], "O72": [5.75, 9.67, 5.21], "Zr73": [6.19, 6.28, 2.16], "Zr74": [4.95, 2.17, 7.93], "Zr75": [7.76, 9.18, 0.33], "Zr76": [3.02, 6.83, 7.28], "Zr77": [8.75, 6.02, 10.06], "Zr78": [9.77, 7.43, 2.54], "Zr79": [0.27, 10.77, 0.55], "Zr80": [10.62, 0.96, 3.77], "Zr81": [2.57, 9.82, 9.11], "Zr82": [2.13, -1.22, 3.24], "Zr83": [5.73, 3.05, 4.8], "Zr84": [5.13, 9.99, 3.16], "Zr85": [10.4, 0.12, 8.64], "Zr86": [6.22, 5.5, 7.68], "Zr87": [3.86, 4.08, 2.33], "Zr88": [1.07, 3.33, 8.03], "Zr89": [9.64, 2.4, 0.26], "Zr90": [5.27, 7.92, 9.79], "Zr91": [7.38, -0.11, 5.74], "Zr92": [3.96, 6.89, 4.46], "Zr93": [7.01, 7.96, 5.35], "Zr94": [8.51, 2.8, 7.26], "Zr95": [2.76, 7.63, 1.37], "Zr96": [10.51, 8.19, 8.39], "Zr97": [3.4, 4.5, 9.7], "Zr98": [1.14, 4.1, 4.72], "Zr99": [0.68, 5.1, 1.08], "Zr100": [4.07, 1.07, 11.47], "Zr101": [4.12, 10.05, 6.43], "Zr102": [8.82, 4.11, 3.72], "Zr103": [6.63, 3.13, 10.69], "Zr104": [2.4, 1.22, 5.74], "Zr105": [7.3, 1.0, 2.21], "Zr106": [9.49, 5.68, 6.56], "Zr107": [9.9, 9.42, 5.4], "Ge108": [7.16, 0.15, 9.12]}}, "gap_in_hse06_ev": 5.28, "gap_in_r2scan_ev": 4.11, "levels": [{"charges": "+1/0", "above_valence_edge_in_hse06_ev": 0.99, "below_conduction_edge_in_hse06_ev": 4.29, "above_valence_edge_in_r2scan_ev": 0.38, "notes_on_hse06": ["Here a carrier lies mainly on the film's atoms beyond the defect's first neighbours at charge +1, in a trap that the film has anyway or that the defect made."]}, {"charges": "0/−1", "above_valence_edge_in_hse06_ev": 4.37, "below_conduction_edge_in_hse06_ev": 0.91, "above_valence_edge_in_r2scan_ev": 3.32}, {"charges": "−1/−2", "above_valence_edge_in_hse06_ev": 2.76, "below_conduction_edge_in_hse06_ev": 2.52, "above_valence_edge_in_r2scan_ev": 2.06}, {"charges": "0/−2", "above_valence_edge_in_hse06_ev": 3.57, "below_conduction_edge_in_hse06_ev": 1.71, "above_valence_edge_in_r2scan_ev": 2.69}], "vertical_levels": [{"from_charge": "−1", "to_charge": "0", "above_valence_edge_in_hse06_ev": 1.48, "below_conduction_edge_in_hse06_ev": 3.8}, {"from_charge": "−1", "to_charge": "−2", "above_valence_edge_in_hse06_ev": 4.22, "below_conduction_edge_in_hse06_ev": 1.06}, {"from_charge": "−2", "to_charge": "−1", "above_valence_edge_in_hse06_ev": 1.37, "below_conduction_edge_in_hse06_ev": 3.91}], "u_by_charge_in_hse06_ev": {"−1": -1.61}, "states_in_hse06": [{"charge": "+1", "unpaired_electrons": 1, "carriers": "some trapped elsewhere in the film", "lowest_of_the_charges_tried_at_fermi_levels": "below 0.99 eV", "formation_energy_in_r2scan_ev": 5.91, "correction_included_in_hse06_ev": -0.05, "bonds_of_the_added_Ge": "O at 1.77, O at 1.79, O at 1.83, O at 1.92, O at 2.01 Å", "atoms_with_most_spin": [{"atom": "O5", "spin": 0.79, "from_the_added_atom_angstrom": 6.0, "bonds": "Zr at 2.23, Zr at 2.26, Zr at 2.28 Å"}, {"atom": "O13", "spin": 0.11, "from_the_added_atom_angstrom": 7.6, "bonds": "Zr at 2.09, Zr at 2.12, Zr at 2.21 Å"}], "other_minima": [{"uncorrected_energy_over_this_in_hse06_ev": 0.66, "unpaired_electrons": 1, "carriers": "on or beside the defect"}, {"uncorrected_energy_over_this_in_hse06_ev": 0.88, "unpaired_electrons": 1}], "unpaired_electrons_tried_in_either_method": [1], "starts": {"HSE06": 3, "r²SCAN": 10}, "largest_force_ev_per_angstrom": 0.027, "relaxed_positions_of_atoms_that_moved_over_0.15_angstrom": {"O1": [10.94, 0.82, 10.44], "O4": [5.62, 4.57, 1.29], "O6": [8.91, 8.24, 9.64], "O7": [6.01, 10.99, 7.52], "O9": [9.99, 6.23, 0.58], "O11": [0.36, 10.04, 9.45], "O13": [11.02, 8.79, 3.63], "O14": [6.02, 5.39, 4.13], "O16": [4.96, 7.44, 0.92], "O18": [5.64, 1.69, 1.32], "O22": [10.21, 2.69, 4.48], "O25": [4.26, 1.09, 6.49], "O26": [2.66, 5.54, 0.46], "O30": [2.64, -0.21, 10.59], "O31": [3.34, 2.87, 0.58], "O32": [5.84, 7.95, 3.52], "O33": [5.14, 0.64, 9.71], "O36": [8.36, 5.87, 2.79], "O39": [9.49, 9.33, 1.32], "O42": [6.85, 1.96, 6.13], "O43": [7.01, 1.91, 8.78], "O49": [8.92, 0.76, 7.04], "O50": [9.36, 12.29, 2.02], "O51": [3.26, 8.36, 10.5], "O54": [1.48, 13.43, 4.22], "O55": [4.16, 8.87, 8.2], "O56": [7.84, 1.71, 0.38], "O61": [2.44, 10.73, 7.44], "O62": [4.39, 3.14, 3.78], "O63": [8.19, 11.01, 9.67], "O65": [3.89, 6.05, 2.73], "O66": [6.18, 9.65, 10.01], "O67": [5.17, 6.87, 6.3], "Zr74": [5.1, 2.24, 7.86], "Zr78": [9.73, 7.5, 2.38], "Zr79": [0.16, 10.97, 0.57], "Zr81": [2.41, 9.75, 9.16], "Zr83": [6.05, 3.47, 4.78], "Zr85": [10.22, 0.14, 8.53], "Zr87": [3.71, 4.06, 2.22], "Zr95": [2.85, 7.48, 1.46], "Zr100": [4.13, 0.93, 11.45], "Zr102": [8.98, 4.16, 3.66], "Zr103": [6.69, 3.18, 10.83], "Zr104": [2.33, 1.1, 5.89], "Zr105": [7.46, 0.96, 2.26], "Ge108": [6.74, -0.05, 9.14]}}, {"charge": "0", "unpaired_electrons": 0, "lowest_of_the_charges_tried_at_fermi_levels": "above 0.99 eV and below 3.57 eV", "formation_energy_in_r2scan_ev": 6.29, "bonds_of_the_added_Ge": "O at 1.77, O at 1.78, O at 1.81, O at 1.91, O at 2.04 Å", "unpaired_electrons_tried_in_either_method": [0], "starts": {"HSE06": 1, "r²SCAN": 11}, "largest_force_ev_per_angstrom": 0.042, "relaxed_positions_of_atoms_that_moved_over_0.15_angstrom": {"O1": [10.86, 0.71, 10.58], "O2": [0.98, 1.34, 7.44], "O3": [9.97, 6.18, 8.56], "O6": [8.93, 8.3, 9.68], "O7": [5.98, 11.06, 7.51], "O9": [10.01, 6.31, 0.62], "O14": [5.96, 5.45, 4.12], "O19": [8.42, 4.26, 10.8], "O22": [10.19, 2.72, 4.5], "O25": [4.24, 1.12, 6.45], "O26": [2.64, 5.57, 0.43], "O32": [5.83, 7.98, 3.52], "O33": [5.18, 0.7, 9.7], "O36": [8.35, 5.93, 2.81], "O42": [6.87, 1.99, 6.11], "O43": [7.03, 1.95, 8.76], "O44": [7.96, 4.55, 8.11], "O49": [8.92, 0.75, 7.07], "O51": [3.25, 8.3, 10.38], "O52": [5.33, 3.96, 6.71], "O53": [7.53, 7.43, 0.95], "O56": [7.82, 1.74, 0.33], "O61": [2.43, 10.73, 7.37], "O62": [4.37, 3.17, 3.76], "O63": [8.18, 11.03, 9.68], "O65": [3.88, 6.09, 2.69], "O66": [6.18, 9.68, 10.0], "Zr74": [5.1, 2.23, 7.84], "Zr77": [8.71, 6.18, 10.13], "Zr83": [6.03, 3.52, 4.77], "Zr85": [10.22, 0.15, 8.59], "Zr87": [3.71, 4.09, 2.18], "Zr102": [8.97, 4.2, 3.65], "Zr103": [6.72, 3.23, 10.77], "Zr104": [2.3, 1.1, 5.87], "Ge108": [6.74, -0.04, 9.13]}}, {"charge": "−1", "unpaired_electrons": 1, "carriers": "on or beside the defect", "formation_energy_in_r2scan_ev": 9.6, "correction_included_in_hse06_ev": 0.19, "bonds_of_the_added_Ge": "O at 1.82, O at 1.84, O at 1.94, O at 2.10 Å", "atoms_with_most_spin": [{"atom": "Ge108", "spin": 0.48}, {"atom": "O66", "spin": 0.14, "from_the_added_atom_angstrom": 1.9, "bonds": "Ge at 1.94, Zr at 2.06, Zr at 2.17 Å"}, {"atom": "O43", "spin": 0.13, "from_the_added_atom_angstrom": 2.1, "bonds": "Ge at 2.10, Zr at 2.16, Zr at 2.21, Zr at 2.28 Å"}], "unpaired_electrons_tried_in_either_method": [1], "starts": {"HSE06": 1, "r²SCAN": 16}, "largest_force_ev_per_angstrom": 0.02, "relaxed_positions_of_atoms_that_moved_over_0.15_angstrom": {"O1": [11.22, 0.98, 10.57], "O2": [0.99, 1.32, 7.4], "O18": [5.64, 1.78, 1.09], "O19": [8.47, 4.24, 10.84], "O33": [4.98, 0.65, 9.61], "O43": [6.91, 2.07, 8.69], "O44": [7.97, 4.52, 8.17], "O49": [8.8, 0.64, 7.27], "O56": [7.86, 1.73, 0.25], "O62": [4.25, 2.63, 3.48], "O63": [9.12, 10.76, 10.41], "Zr77": [8.76, 6.15, 10.16], "Zr79": [0.12, 10.8, 0.47], "Zr85": [10.24, 0.18, 8.66], "Zr103": [6.77, 3.24, 10.65], "Ge108": [6.61, 0.02, 9.04]}}, {"charge": "−2", "unpaired_electrons": 0, "carriers": "on or beside the defect", "lowest_of_the_charges_tried_at_fermi_levels": "above 3.57 eV", "formation_energy_in_r2scan_ev": 11.66, "correction_included_in_hse06_ev": 0.52, "bonds_of_the_added_Ge": "O at 1.93, O at 1.98, O at 2.10 Å", "unpaired_electrons_tried_in_either_method": [0, 2], "starts": {"HSE06": 1, "r²SCAN": 20}, "largest_force_ev_per_angstrom": 0.028, "relaxed_positions_of_atoms_that_moved_over_0.15_angstrom": {"O1": [11.21, 0.98, 10.56], "O2": [0.97, 1.31, 7.42], "O11": [0.63, 9.9, 9.47], "O15": [10.25, 9.97, 7.47], "O18": [5.64, 1.81, 1.17], "O29": [1.09, 0.26, 2.16], "O33": [5.09, 0.84, 9.63], "O39": [9.54, 9.12, 1.61], "O49": [8.84, 0.71, 7.17], "O56": [7.84, 1.69, 0.23], "O63": [9.2, 10.7, 10.45], "O66": [6.44, 9.42, 10.01], "Zr79": [0.12, 10.77, 0.46], "Zr85": [10.19, 0.2, 8.67], "Ge108": [6.84, 0.15, 9.01]}}]}